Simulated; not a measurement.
{"material": "amorphous SiO₂/largely crystalline HfO₂ with an oxide layer of 75% Ca and 25% V", "family": "dipole layers between amorphous silica and largely crystalline hafnia", "design": {"dopant": "Ca", "codopant": "V", "share": 25}, "added_cations_1e14_per_cm2": {"Ca": 5.44, "V": 1.81}, "method": "Learned potentials made this structure. NEP89 quenched the two films, and PET-MAD relaxed them, and then, with every mass set to 25 u, melted the middle of the stack at 5000 K, held it at 3200 K for 4.5 ps, cooled it to 1400 K in 9 ps and then to 100 K, and relaxed it. r²SCAN at 500 eV (PAW, Γ point, dipole correction) then relaxed it for up to 12 steps, towards 0.12 eV/Å. Atoms tagged 0 stayed where the potentials put them, and those tagged 2 moved as one body. The undoped stacks' and crystalline oxides' values were calculated beforehand in the DFT code, with the same PAW files. A threshold shift is the vacuum step of a blank, which is the same stack with a layer of HfO₂, less this stack's.", "check_against_measurements": "This method missed its check: for six elements, differences between mean shifts were 0.32 V off, where 0.25 was allowed and predicting no change gives 0.44. That supports a large change's direction, and not its size. The other quantities are unchecked. No measured shift was compared for Ca. No measured shift was compared for V.", "limits": "There is no silicon channel, gate metal or fixed charge, and the layer was put at the interface by hand. The potentials have no explicit long-range electrostatics. PET-MAD's energies favour large dipoles more than r²SCAN's do, so it probably exaggerates differences between layers. The slab's free faces can set its gap. The melt's height is fixed by an assumed volume for each oxide, which the added thickness mostly repeats.", "note": "This is one small glass. Its step scatters from glass to glass by 0.6 to 1.2 V, depending on the layer, so only the mean of many is a prediction. A state's shares are as the DFT code divides it among the atoms, and another division would give other shares.", "zero_of_the_shifts": "The blank only adds HfO₂ to HfO₂, which should shift nothing, yet its vacuum step lies 0.26 ± 0.05 V from that of the stack with no layer, for an unknown cause. So the zero of these shifts is unsure by about that much, and those from the blank were mostly more negative than the measured ones.", "threshold_shift_of_all_cells_V": {"mean": -0.585, "standard_error": 0.078, "cells": 127, "mean_from_the_stack_with_no_layer": -0.326}, "r2SCAN": {"vacuum_step_hafnia_less_silica_eV": -0.656, "slab_gap_eV": 2.285, "highest_filled_state_shares": {"Si": 0.0, "O": 0.95, "Hf": 0.05, "V": 0.0, "Ca": 0.0}, "lowest_empty_state_shares": {"Si": 0.0, "O": 0.24, "Hf": 0.03, "V": 0.73, "Ca": 0.0}, "threshold_shift_V": -1.486, "largest_force_left_eV_per_angstrom": 0.086, "dopants": {"Ca": {"effective_coordination_number": 4.98, "oxygen_bond_angstrom": 2.364, "share_of_its_oxygens_on_Si": 0.4, "share_of_its_oxygens_on_Hf": 0.72}, "V": {"effective_coordination_number": 3.73, "oxygen_bond_angstrom": 1.721, "share_of_its_oxygens_on_Si": 0.11, "share_of_its_oxygens_on_Hf": 0.56}}, "Si_O_Si_bridges": 42, "oxygens_on_one_Si": 12, "O_O_bonds": 0}, "structure_from_the_learned_potentials": {"cell_angstrom": [10.5, 10.5, 29.0], "elements": "Si Si O O O Si O Si Si O O Si O O Si O O O O O O Si O O Si Si Si Si O O O Si O O O O Si O Si O O O O O Si O O O Si O O Si O Si O O Si O O O Si O Si O O O O O Si O Si O Hf O Hf O O O O O O O O O Hf Hf Hf Hf O O O O O O O Hf Hf Hf O O O O O Hf Hf O O O O Hf O Hf O O O Hf O Hf Hf O Hf O O Hf O O O O Hf Hf Hf O Hf O O O O O Hf O Hf O O O V O Ca O O O V Ca Ca O O O O Ca O Ca O O Ca", "tags": "1101001110111000010010110100001001100010000000110111110001011111001110111111111111212121212221121122212222212222121221221212122121211121211112221111111111111111111", "positions_angstrom": [[9.721, 5.4, 12.458], [5.754, 7.52, 9.526], [6.332, 1.3, 5.203], [3.527, 5.778, 12.703], [5.314, 8.679, 8.41], [4.929, 1.329, 6.057], [6.168, 3.144, 13.489], [8.088, 4.059, 10.566], [3.981, 0.708, 16.454], [9.841, 3.925, 6.93], [7.001, 5.132, 11.132], [0.423, 8.414, 14.818], [10.477, 1.948, 11.423], [1.359, 10.039, 5.45], [8.41, 9.022, 7.397], [3.289, 8.158, 5.63], [5.456, 6.79, 6.426], [9.535, 4.554, 11.078], [3.045, 9.826, 7.642], [9.927, 9.384, 6.968], [4.478, 6.649, 9.992], [8.284, 3.799, 7.392], [2.196, 1.421, 10.062], [2.541, 0.092, 16.82], [10.483, 0.13, 6.095], [1.153, 8.835, 11.808], [7.74, 1.018, 5.977], [6.879, 6.454, 7.121], [4.402, 2.863, 6.137], [0.426, 1.409, 6.965], [2.197, 10.084, 11.844], [3.821, 6.833, 6.409], [3.861, 0.31, 5.366], [6.459, 6.656, 13.305], [8.795, 1.615, 13.437], [8.003, 7.577, 6.792], [0.567, 2.962, 7.356], [3.082, 6.84, 7.887], [0.625, 1.706, 9.96], [7.867, 2.301, 6.964], [8.279, 9.181, 8.989], [9.19, 0.723, 5.224], [6.716, 6.516, 8.74], [3.444, 5.372, 5.782], [4.472, 10.071, 8.416], [1.948, 3.514, 6.782], [8.623, 0.029, 11.356], [4.21, 10.336, 9.999], [2.856, 9.693, 6.012], [2.198, 7.639, 11.59], [7.86, 2.55, 11.116], [3.41, 5.79, 9.105], [6.504, 7.791, 10.974], [8.945, 1.605, 11.856], [8.104, 3.951, 8.983], [0.556, 2.949, 8.974], [3.469, 4.04, 6.732], [5.916, 10.072, 13.243], [7.447, 10.14, 6.759], [0.342, 8.741, 13.209], [7.212, 6.561, 11.897], [4.011, 1.474, 12.075], [2.247, 6.005, 11.802], [0.817, 5.662, 12.534], [3.98, 4.497, 8.237], [5.157, 0.792, 7.59], [2.314, 5.406, 10.243], [10.194, 0.516, 9.331], [3.192, 0.613, 11.031], [7.414, 4.981, 6.696], [9.365, 9.833, 10.055], [0.008, 8.84, 10.647], [7.422, 6.598, 19.42], [2.991, 3.756, 17.697], [7.766, 0.814, 19.803], [3.859, 1.532, 15.068], [8.03, 7.261, 17.664], [6.795, 4.533, 15.784], [7.946, 4.746, 18.865], [5.034, 9.982, 16.4], [5.491, 5.712, 18.793], [9.455, 10.446, 20.353], [2.335, 9.547, 23.788], [5.813, 7.809, 20.156], [2.333, 2.863, 22.263], [9.225, 3.403, 18.193], [5.833, 8.112, 22.269], [9.329, 8.779, 17.21], [4.083, 6.708, 21.783], [5.653, 2.72, 20.128], [9.335, 9.543, 23.793], [7.583, 9.23, 21.976], [2.333, 1.487, 23.735], [9.296, 7.372, 20.086], [0.663, 2.441, 18.222], [4.085, 0.198, 23.36], [2.026, 9.219, 18.267], [7.888, 3.222, 14.733], [2.334, 6.737, 23.738], [0.584, 9.23, 21.973], [0.586, 6.71, 21.782], [8.817, 6.787, 12.156], [0.583, 3.98, 21.97], [5.834, 2.864, 22.263], [7.585, 0.196, 23.361], [2.331, 4.295, 23.79], [7.582, 6.71, 21.782], [2.25, 7.974, 20.05], [4.082, 1.459, 21.779], [7.584, 5.447, 23.362], [0.586, 1.458, 21.777], [9.334, 2.863, 22.263], [9.341, 2.481, 20.063], [5.835, 4.292, 23.792], [9.33, 2.944, 16.21], [4.083, 5.447, 23.364], [7.585, 1.459, 21.778], [6.805, 0.222, 16.869], [0.584, 5.446, 23.361], [9.334, 6.734, 23.736], [0.489, 1.026, 19.752], [4.084, 3.981, 21.975], [2.449, 0.152, 19.618], [9.334, 8.113, 22.267], [0.261, 10.251, 18.101], [4.087, 9.233, 21.972], [9.334, 1.483, 23.732], [7.796, 9.308, 15.849], [2.335, 8.113, 22.266], [4.368, 1.269, 19.705], [0.585, 0.198, 23.359], [0.591, 7.751, 17.958], [4.134, 6.815, 19.595], [3.484, 7.704, 17.733], [5.833, 9.541, 23.797], [6.878, 1.429, 15.297], [9.334, 4.293, 23.79], [5.862, 0.059, 19.624], [5.274, 1.388, 13.643], [8.062, 9.931, 18.27], [0.602, 6.624, 19.626], [5.835, 1.481, 23.73], [7.584, 3.981, 21.973], [5.831, 6.732, 23.738], [3.348, 7.151, 15.98], [9.006, 4.664, 13.703], [5.916, 3.716, 17.953], [3.181, 5.55, 15.871], [1.975, 8.002, 15.184], [7.602, 1.96, 18.082], [1.928, 3.88, 18.873], [4.722, 8.135, 12.901], [0.619, 1.317, 16.234], [0.25, 4.853, 18.686], [2.477, 5.421, 19.675], [9.774, 7.433, 15.371], [10.476, 9.794, 15.556], [7.597, 6.657, 15.465], [4.614, 1.642, 17.658], [8.099, 9.939, 13.759], [4.755, 7.404, 15.126], [2.401, 2.706, 20.118], [4.949, 4.96, 14.204]]}, "structure_after_r2SCAN": {"cell_angstrom": [10.5, 10.5, 29.0], "elements": "Si Si O O O Si O Si Si O O Si O O Si O O O O O O Si O O Si Si Si Si O O O Si O O O O Si O Si O O O O O Si O O O Si O O Si O Si O O Si O O O Si O Si O O O O O Si O Si O Hf O Hf O O O O O O O O O Hf Hf Hf Hf O O O O O O O Hf Hf Hf O O O O O Hf Hf O O O O Hf O Hf O O O Hf O Hf Hf O Hf O O Hf O O O O Hf Hf Hf O Hf O O O O O Hf O Hf O O O V O Ca O O O V Ca Ca O O O O Ca O Ca O O Ca", "tags": "1101001110111000010010110100001001100010000000110111110001011111001110111111111111212121212221121122212222212222121221221212122121211121211112221111111111111111111", "positions_angstrom": [[9.637, 5.334, 12.481], [5.74, 7.508, 9.521], [6.332, 1.3, 5.203], [3.436, 5.639, 12.654], [5.314, 8.679, 8.41], [4.929, 1.329, 6.057], [6.053, 2.992, 13.419], [8.056, 3.997, 10.564], [3.735, 0.55, 16.366], [9.841, 3.925, 6.93], [6.941, 5.049, 11.11], [0.251, 8.288, 14.746], [10.477, 1.916, 11.424], [1.359, 10.039, 5.45], [8.41, 9.022, 7.397], [3.289, 8.158, 5.63], [5.456, 6.79, 6.426], [9.489, 4.505, 11.09], [3.045, 9.826, 7.642], [9.927, 9.384, 6.968], [4.462, 6.633, 9.984], [8.284, 3.799, 7.392], [2.186, 1.4, 10.01], [2.301, -0.082, 16.73], [10.483, 0.13, 6.095], [1.106, 8.773, 11.773], [7.74, 1.018, 5.977], [6.879, 6.454, 7.121], [4.402, 2.863, 6.137], [0.426, 1.409, 6.965], [2.119, 10.04, 11.774], [3.821, 6.833, 6.409], [3.861, 0.31, 5.366], [6.321, 6.521, 13.261], [8.766, 1.534, 13.423], [8.003, 7.577, 6.792], [0.567, 2.962, 7.356], [3.082, 6.84, 7.887], [0.616, 1.694, 9.949], [7.867, 2.301, 6.964], [8.279, 9.181, 8.989], [9.19, 0.723, 5.224], [6.716, 6.516, 8.74], [3.444, 5.372, 5.782], [4.472, 10.071, 8.416], [1.948, 3.514, 6.782], [8.651, -0.032, 11.352], [4.193, 10.313, 9.995], [2.856, 9.693, 6.012], [2.173, 7.582, 11.631], [7.86, 2.472, 11.084], [3.387, 5.783, 9.101], [6.481, 7.739, 10.975], [8.947, 1.543, 11.847], [8.104, 3.951, 8.983], [0.556, 2.949, 8.974], [3.469, 4.04, 6.732], [5.801, 9.946, 13.157], [7.447, 10.14, 6.759], [0.258, 8.686, 13.148], [7.128, 6.473, 11.884], [3.909, 1.436, 12.068], [2.159, 5.936, 11.781], [0.733, 5.622, 12.535], [3.98, 4.497, 8.237], [5.157, 0.792, 7.59], [2.247, 5.41, 10.197], [10.199, 0.492, 9.329], [3.14, 0.57, 11.0], [7.414, 4.981, 6.696], [9.382, 9.795, 10.042], [-0.0, 8.748, 10.577], [7.137, 6.401, 19.326], [2.612, 3.514, 17.553], [7.468, 0.596, 19.723], [3.679, 1.408, 14.998], [7.802, 7.051, 17.578], [6.622, 4.374, 15.715], [7.636, 4.538, 18.804], [4.801, 9.837, 16.256], [5.184, 5.506, 18.668], [9.156, 10.228, 20.262], [2.035, 9.305, 23.704], [5.52, 7.577, 20.065], [2.033, 2.621, 22.179], [8.929, 3.203, 18.148], [5.533, 7.87, 22.184], [9.088, 8.594, 17.151], [3.784, 6.467, 21.698], [5.37, 2.489, 20.045], [9.035, 9.302, 23.709], [7.283, 8.989, 21.892], [2.033, 1.245, 23.651], [9.008, 7.156, 19.997], [0.357, 2.221, 18.172], [3.786, -0.044, 23.276], [1.766, 9.014, 18.171], [7.745, 3.095, 14.672], [2.034, 6.496, 23.654], [0.284, 8.989, 21.889], [0.286, 6.468, 21.698], [8.723, 6.709, 12.183], [0.283, 3.739, 21.886], [5.534, 2.622, 22.179], [7.285, -0.045, 23.277], [2.031, 4.054, 23.705], [7.282, 6.469, 21.698], [1.959, 7.756, 19.955], [3.782, 1.218, 21.695], [7.284, 5.205, 23.278], [0.286, 1.217, 21.693], [9.034, 2.621, 22.178], [9.03, 2.253, 19.987], [5.535, 4.05, 23.708], [9.114, 2.772, 16.167], [3.783, 5.205, 23.28], [7.285, 1.217, 21.694], [6.582, 0.03, 16.765], [0.284, 5.205, 23.276], [9.034, 6.492, 23.652], [0.201, 0.794, 19.678], [3.784, 3.739, 21.891], [2.176, -0.067, 19.527], [9.034, 7.871, 22.183], [0.002, 10.036, 18.02], [3.787, 8.992, 21.887], [9.034, 1.241, 23.647], [7.577, 9.103, 15.758], [2.035, 7.872, 22.182], [4.077, 1.042, 19.628], [0.285, -0.044, 23.275], [0.332, 7.532, 17.866], [3.846, 6.591, 19.508], [3.261, 7.537, 17.652], [5.533, 9.299, 23.713], [6.757, 1.242, 15.189], [9.034, 4.052, 23.706], [5.565, -0.168, 19.545], [5.153, 1.24, 13.623], [7.783, 9.711, 18.182], [0.317, 6.415, 19.539], [5.535, 1.239, 23.646], [7.284, 3.739, 21.889], [5.531, 6.49, 23.654], [3.169, 6.981, 15.906], [8.905, 4.553, 13.689], [5.651, 3.507, 17.887], [3.011, 5.379, 15.792], [1.792, 7.861, 15.144], [7.326, 1.736, 17.981], [1.61, 3.654, 18.78], [4.605, 8.007, 12.864], [0.401, 1.193, 16.144], [-0.058, 4.637, 18.626], [2.179, 5.2, 19.56], [9.601, 7.276, 15.228], [10.246, 9.647, 15.483], [7.433, 6.508, 15.382], [4.346, 1.46, 17.592], [7.992, 9.854, 13.727], [4.579, 7.244, 15.063], [2.113, 2.493, 20.027], [4.813, 4.8, 14.154]]}, "run_times": ["melt and quench of 2 cells with the learned potential PET-MAD, 64 runs (163 atoms): 2,409 to 5,309 s each on 4 vCPUs (AMD EPYC, Intel Xeon).", "r²SCAN relaxation, 127 runs (163 atoms): 123 to 1,104 s each on 16 vCPUs (AMD EPYC, Intel Xeon).", "HSE06 single point, 4 runs (163 atoms): 705 to 958 s each on 16 vCPUs (AMD EPYC, Intel Xeon)."]}